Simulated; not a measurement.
{"formula": "MgAlF6", "space_group": "Fm-3m", "property": "magnetic ground state among collinear orders", "method": {"name": "r²SCAN", "program": "dft", "known_error": "On oxides and halides that come out as metals without a U in our tests, it told rightly whether a magnet has a net moment or is an antiferromagnet in 25 of 44, and gave moments to 32 of 38 that have no magnetic order. Its competing phases and elements may have used one too. Put on one zero, their energies agreed within 0.13 meV per atom in nine of ten, but about one magnetic run in fifty ended in another state."}, "notes": ["The moments are spins alone, and a site's is that within a sphere whose radius is about 0.4 of its atom's shortest bond.", "r²SCAN can give a metal moments that are too large, or that the real one lacks, and can choose the wrong order."], "caution": "Some of these results are doubtful; see the notes after them.", "structure": {"cell": {"a": 7.504}, "sites": [["Mg", "4a", 0, 0, 0], ["Al", "4b", 0.5, 0.5, 0.5], ["F", "24e", 0.2615, 0, 0]], "relaxed_in": "r²SCAN", "starting_structure": "a calculated one from the Alexandria database"}, "values": {"magnetic_order": "ferromagnetic", "kind_of_order_is_decided_in_this_method": true, "net_moment_μB_per_formula_unit": 1.0, "magnetisation_T": 0.11, "site_moments_μB": {"F": 0.16}, "spin_polarisation_at_fermi_level_percent": -100, "whole_band_gap_of_the_insulating_spin_eV": 9.1, "list_of_orders": [{"order": "parallel spins", "energy_meV_per_magnetic_atom": 0}, {"order": "no moments", "energy_meV_per_magnetic_atom": 11.7}]}, "ground_state": {"method": "r²SCAN", "program": "dft", "energy_above_hull_meV_per_atom": 119}, "notes_on_the_results": {"notes": ["By their coarse meshes of k-points, the list's energies can be several meV off.", "The polarisation is averaged over about 0.1 eV, and is negative since it favours the minority spin.", "This is the lowest state found from nine collinear starts. The list's distances and energies, per F, are from rougher runs with fewer k-points, on the structure relaxed from parallel spins. With the full k-points, and relaxed only where that promised a gain, the best other state lies 12.1 meV per F higher.", "It is a half-metal, with its gap in the majority spin. The crystal's carriers and moments are those of holes in its anions' p bands. A functional without exact exchange spreads such holes too far, and so can a hybrid on the same symmetric structure. A real crystal would probably trap them, on single anions or in bonds between two, and not be a magnetic metal."]}}